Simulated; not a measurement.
{"subject": "Segregation of O as an interstitial to the coincidence interface of tetragonal MoSi2(110) with Si-terminated 3C-SiC(111)", "series": ["Guests as interstitials at the coincidence interface of tetragonal MoSi2(110) with Si-terminated 3C-SiC(111), in which the guest changes", "O as an interstitial at the interfaces of MoSi2 (C11b), in which the other material or the faces that meet changes"], "method": "Plane-wave PAW r²SCAN, at a cutoff of 540 eV, with no spin–orbit coupling, zero-point energy or entropy. The periodic cell has 144 sites and one guest for every 0.71 nm² of the interface, 9.0 Å from its images. Its size is fixed, and its second interface, whose atoms are held, is 13.5 Å away across the MoSi2. The learned potential PET-MAD proposed forms at the interface from 66 starts. r²SCAN relaxed 6 of those forms, mostly the likeliest to be lowest. The perfect crystal, in a cell of 81 sites, was searched likewise. Throughout, the perfect crystal included, the guest is an added atom. It may prefer another sort of site, which isn't compared here. A guest beside a vacancy wasn't tried, and a large one may lie lower there. Nor was it tried on the sites of the SiC or inside that, where it may lie lower. Relaxations ran to 0.015 eV/Å, looser than the program's default, on 6 k-points with a Gaussian smearing of 0.25 eV. Each energy is a single point on 35 k-points, at a smearing of 0.15 eV, with a search for lower electronic states, extrapolated to no smearing. In those the program solves a few k-points and interpolates to the rest, which isn't its default, and the search's trials take a coarser mesh. The other cells' meshes are about as dense. The other methods are such single points on r²SCAN's lowest structures, scaled to their own volume of MoSi2: PBEsol (510 eV, lengths × 0.9978) and RPBE (510 eV, lengths × 1.0101). Neighbours are an element's atoms up to 1.25 times as far as its nearest. A segregation energy is a form's energy less that of the guest's lowest form in the perfect crystal, so a negative one means that the interface binds it. The perfect crystal's lowest form was also relaxed in r²SCAN in a cell of 432 sites. That changes its lowest energy by -0.08 eV in r²SCAN, -0.08 eV in PBEsol and -0.08 eV in RPBE, and the segregation energies count from there. Whether the guest would dissolve or precipitate isn't tested.", "known_errors": "In our tests on 6 cases at interfaces, twice the area moved the lowest segregation energy by 0.04 eV on average (8% of the mean size, and at most 0.11 eV), and the change in the work of separation by 0.07 eV on average (8% of the mean size, and at most 0.18 eV). Harder searches on other potentials found a form over 0.05 eV lower, in the bulk or at the interface, in none of 20 random cases, and on the faces in 4 of 20. None of those tests had a compound wire or SiO2. An added guest in a conducting compound has many forms. In MoSi2 and WSi2 a defect's energy can converge slowly with the cell's size. So a weak binding's sign may differ at a lower coverage. ", "lab_check": "Too few measurements could be compared to pass or fail our segregation energies at interfaces. Against the only one, a loosely measured enthalpy at Al's interface with Al₂O₃, r²SCAN bound the guest too weakly, by 57% of the measured size.", "clean_interface": {"method": "r²SCAN", "surface_cells_of_wire_and_partner": [4, 9], "angle_between_their_shortest_lattice_vectors_deg": 0.1, "wire_strain_percent": 0, "partner_principal_strains_percent": [-2.0, -2.3], "wire_thickness_A": 13.5, "partner_thickness_A": 10.5, "wire_atoms_in_a_full_layer": 12, "wire_atoms_added_at_the_interface": 0, "wires_outer_layers": [{"atoms": 12, "spacing_from_the_partners_first_layer_A": 2.42}], "pairs_across_the_interface": {"Mo-C": {"shortest_A": 3.04}, "Mo-Si": {"shortest_A": 2.52, "within_3.18_A": {"pairs_per_nm2": 9.9, "mean_A": 2.78}}, "Si-C": {"shortest_A": 3.09}, "Si-Si": {"shortest_A": 2.34, "within_2.66_A": {"pairs_per_nm2": 2.8, "mean_A": 2.4}}}, "work_of_separation_J_m2": 3.28, "work_of_parting_one_layer_within_the_wire_J_m2": 4.05, "found_by": "learned potentials' searches over translations and the number of the wire's formula units, with the lowest forms relaxed in r²SCAN. The orientation and termination were chosen, and the interface was kept sharp."}, "in_the_perfect_crystal": [{"form": "interstitial", "r²SCAN": {"nearest_site_of_the_clean_cell_A": 1.65, "guest_to_neighbours_A": {"Si": [1.79, 1.79], "Mo": [2.04, 2.04]}, "guest_Voronoi_volume_A3": 8.7, "largest_move_of_the_host_A": 0.22, "guest_Bader_charge_e": -1.67}}, {"form": "interstitial", "r²SCAN": {"nearest_site_of_the_clean_cell_A": 1.19, "guest_to_neighbours_A": {"Si": [1.6, 1.74], "Mo": [1.98]}, "guest_Voronoi_volume_A3": 9.4, "largest_move_of_the_host_A": 0.45, "guest_Bader_charge_e": -1.73, "above_the_lowest_eV": 0.14}}], "at_the_interface": [{"form": "interstitial, on the plane", "such_places_per_nm2": 1.41, "r²SCAN": {"nearest_site_of_the_clean_cell_A": 1.3, "guest_to_neighbours_A": {"Si": [1.65, 1.66], "Mo": [2.19]}, "guest_Voronoi_volume_A3": 11.0, "largest_move_of_the_host_A": 0.36, "guest_Bader_charge_e": -1.69, "segregation_energy_eV": -4.56}}, {"form": "interstitial, 0.1 Å from the plane", "such_places_per_nm2": 1.41, "r²SCAN": {"nearest_site_of_the_clean_cell_A": 1.42, "guest_to_neighbours_A": {"Si": [1.66, 1.68], "Mo": [2.15]}, "guest_Voronoi_volume_A3": 10.5, "largest_move_of_the_host_A": 0.28, "guest_Bader_charge_e": -1.69, "segregation_energy_eV": -4.32}}, {"form": "interstitial, on the plane", "such_places_per_nm2": 1.41, "r²SCAN": {"nearest_site_of_the_clean_cell_A": 1.39, "guest_to_neighbours_A": {"Si": [1.65, 1.71], "Mo": [2.09]}, "guest_Voronoi_volume_A3": 10.6, "largest_move_of_the_host_A": 0.27, "guest_Bader_charge_e": -1.68, "segregation_energy_eV": -4.09}}, {"form": "interstitial, on the plane", "such_places_per_nm2": 1.41, "r²SCAN": {"nearest_site_of_the_clean_cell_A": 1.4, "guest_to_neighbours_A": {"Si": [1.65, 1.68], "Mo": [2.16]}, "guest_Voronoi_volume_A3": 10.7, "largest_move_of_the_host_A": 0.29, "guest_Bader_charge_e": -1.7, "segregation_energy_eV": -4.01}}, {"form": "interstitial, 0.2 Å from the plane", "such_places_per_nm2": 1.41, "r²SCAN": {"nearest_site_of_the_clean_cell_A": 1.06, "guest_to_neighbours_A": {"Si": [1.65, 1.66], "Mo": [2.14]}, "guest_Voronoi_volume_A3": 10.8, "largest_move_of_the_host_A": 0.61, "guest_Bader_charge_e": -1.69, "segregation_energy_eV": -3.76}}, {"form": "interstitial, 0.2 Å from the plane", "such_places_per_nm2": 1.41, "r²SCAN": {"nearest_site_of_the_clean_cell_A": 1.37, "guest_to_neighbours_A": {"Si": [1.68, 1.86, 2.01], "Mo": [2.09]}, "guest_Voronoi_volume_A3": 10.5, "largest_move_of_the_host_A": 0.37, "guest_Bader_charge_e": -1.7, "segregation_energy_eV": -3.65}}], "lowest_form": {"segregation_energy_eV": {"r²SCAN": -4.56, "PBEsol": -4.02, "RPBE": -4.05}, "agreement": "The methods agree on the sign. In r²SCAN, PBEsol and RPBE the interface binds the guest. They span 0.54 eV, or 12% of the largest."}, "cohesion": {"method": "The cell is parted between its two materials by 13 Å of vacuum, with a dipole correction, and relaxed. The change in the work of separation is the guest's energy on the faces less that in its lowest form at the interface (Rice and Wang's measure), so a positive one strengthens it and a negative one embrittles it. This is ideal brittle parting, with no plasticity, and it matters only as far as the guest gathers there. r²SCAN relaxed 6 of the potential's forms on the faces. The two materials stay joined at the cell's second interface.", "lab_check": "This sort missed its lab check, of the sign of a guest's effect on adhesion. With the guest in the lowest form that counted on either face, r²SCAN (in some cases r²SCAN+rVV10) had the right sign in 12 of 13 cases where it lowers a measured adhesion, and in 6 of 11 where it raises one (3 of 11 before we found values on oxides' faces unsound, and stopped counting them). With the guest kept on the wire's face those were 9 of 13 and 9 of 11. Most of the measurements are loose, and a bare face can be far more reactive than a real one.", "doubts": ["Some of these results are doubtful; see the notes after them."], "with_the_guest_on_the_face_of_the_wire": {"form": "added, 1.1 Å beyond the outermost plane of the face of MoSi2", "r²SCAN": {"guest_to_neighbours_A": {"Si": [1.78, 1.78], "Mo": [2.44, 2.83]}, "largest_move_of_the_host_A": 0.08, "guest_Bader_charge_e": -1.59, "change_in_work_function_eV": 0.18, "segregation_energy_eV": -4.7}, "change_in_work_of_separation_eV_per_guest": {"r²SCAN": -0.13, "PBEsol": -0.38, "RPBE": -0.43}, "at_this_coverage": {"r²SCAN": {"J_m2": -0.03, "percent_of_the_clean_work": -0.9}}, "agreement": "The methods agree on the sign. In r²SCAN, PBEsol and RPBE it lowers the work of this parting, which isn't the easiest. They span 0.30 eV, or 70% of the largest."}, "with_the_guest_on_the_face_of_the_other_material": {"form": "added, 1.2 Å beyond the outermost plane of the face of SiC", "r²SCAN": {"guest_to_neighbours_A": {"Si": [1.76, 1.76], "C": [2.42, 2.79, 2.79]}, "largest_move_of_the_host_A": 0.26, "guest_Bader_charge_e": -1.6, "change_in_work_function_eV": -0.2, "segregation_energy_eV": -5.28}, "change_in_work_of_separation_eV_per_guest": {"r²SCAN": -0.71, "PBEsol": -1.2, "RPBE": -1.16}, "at_this_coverage": {"r²SCAN": {"J_m2": -0.16, "percent_of_the_clean_work": -4.9}}, "agreement": "The methods agree on the sign. In r²SCAN, PBEsol and RPBE it lowers the work of separation of the interface. They span 0.49 eV, or 41% of the largest."}, "notes_on_the_results": {"doubts": ["In r²SCAN, PBEsol and RPBE, on the faces, the cell without the guest is magnetic, and the guest can change its moments."]}}, "structure": {"about": "The lowest form at the interface, relaxed in r²SCAN, in Å, from the guest outwards. The interface is normal to z.", "cell": [[9.035, 0.0, 0.0], [4.496, 7.837, 0.0], [-0.496, 0.055, 24.047]], "atoms": "O 0.00 0.00 0.00; Si 0.00 -0.34 1.62; Si 0.07 -0.98 -1.34; Mo 0.06 1.89 -1.09; C 0.00 1.39 2.14; Si -2.35 0.61 -1.25; Si 2.37 0.60 -1.25; C -1.50 -1.27 2.04; C 1.49 -1.26 2.07; Si 1.44 2.23 1.32; Si -1.45 2.26 1.35; Mo -2.22 -2.00 -1.23; Si 2.95 -0.48 1.25; Si -2.97 -0.45 1.25; Mo 2.30 -2.01 -1.18; Si -1.52 -2.97 1.26; Si 1.57 -2.95 1.28; Si 0.03 -3.39 -1.17; Mo 1.14 -0.06 -3.43; C 2.99 1.31 1.85; C -2.98 1.33 1.87; Si -1.09 1.25 -3.39; Si -1.15 -1.37 -3.46; Si -2.25 3.20 -1.12; Si 2.29 3.20 -1.14; Si 0.00 1.38 3.96; C 0.03 -3.88 1.85; Si 1.13 2.55 -3.36; Si -1.51 -1.27 3.90; Si 1.52 -1.27 3.92; Si 1.18 -2.68 -3.41; Si -4.48 -0.67 -1.21; C 1.52 0.49 4.51; C -1.51 0.48 4.52; Mo -3.37 -0.06 -3.48; C 0.01 -2.15 4.50; Si 3.00 1.34 3.77; Si 3.41 -1.38 -3.42; Si -3.00 1.34 3.80; Si 3.40 1.26 -3.48; C -4.52 -1.27 1.90; Mo 4.53 1.93 -1.37; Si 4.51 2.18 1.16; Mo -1.10 3.86 -3.39; C -2.99 -3.88 1.99; Si 0.02 -3.87 3.79; Si -3.35 -2.67 -3.36; C -0.01 3.12 4.56; Si -4.50 -3.04 1.35; Si -4.46 -3.33 -0.97; Si 0.03 -0.71 -5.69; C -3.02 -2.14 4.48; C 3.03 -2.14 4.52; Mo 0.02 1.89 -5.67; Si -4.52 -1.27 3.82; Si -2.24 0.59 -5.69; Si 2.26 0.58 -5.70; C 3.02 3.07 4.43; Mo 3.39 3.87 -3.46; Si -3.00 -3.88 3.86; C 4.52 0.48 4.42; Mo 2.28 -2.02 -5.68; Mo -2.24 -2.02 -5.70; Si 1.52 0.49 6.38; Si -1.51 0.48 6.39; Si 0.02 -3.33 -5.68; Si 0.01 -2.14 6.38; Si -2.23 3.21 -5.66; Si 2.28 3.21 -5.67; C 0.02 -0.38 7.00; Si 5.67 2.56 -3.45; Si -0.02 3.11 6.42; Si -4.49 -0.71 -5.69; Si -3.02 -2.14 6.36; Si 3.02 -2.15 6.41; C -6.01 -3.86 2.02; C 1.50 2.23 7.00; Mo 4.54 1.90 -5.70; C -1.52 2.21 7.07; C -3.02 -0.39 6.96; C 3.02 -0.40 7.00; Si 3.01 3.08 6.33; C -1.50 -3.01 6.95; Si 4.52 0.48 6.33; C 1.50 -3.00 7.06; Si -4.49 -3.33 -5.66; Mo 1.15 -0.07 -7.93; C 6.01 3.08 4.47; Si -1.10 1.25 -7.94; Si -1.11 -1.37 -7.94; Si -6.01 -3.87 3.88; Si 1.14 2.54 -7.93; Si 1.17 -2.67 -7.94; C 4.51 2.22 6.99; Mo -3.37 -0.06 -7.93; Si 3.41 1.25 -7.96; Si 3.40 -1.38 -7.94; Mo -1.12 3.85 -7.90; Si 0.04 -0.37 8.89; C -4.50 -2.99 7.06; Si -3.34 -2.67 -7.94; Si 1.52 2.24 8.87; Si 6.02 3.09 6.39; Si -3.01 -0.39 8.82; Si 3.04 -0.38 8.87; Si -1.52 2.22 8.99; Si -1.50 -3.00 8.82; Mo 3.40 3.85 -7.93; C -1.49 -1.25 9.38; Si 1.51 -3.01 8.98; C 0.04 1.36 9.62; C 1.54 -1.23 9.61; C 3.00 1.34 9.44; Si 5.64 2.54 -7.94; C -3.06 1.30 9.55; Si 4.50 2.22 8.88; Si 0.04 -0.71 -10.25; C -0.06 -3.89 9.55; Mo 0.02 1.89 -10.15; Si -2.25 0.55 -10.19; Si -4.51 -3.00 8.96; Si 2.26 0.58 -10.25; Mo -2.22 -2.02 -10.15; Mo 2.29 -2.03 -10.15; C -4.48 -1.22 9.54; C -2.95 -3.86 9.55; Si 0.00 -3.33 -10.19; Si -2.24 3.20 -10.13; Si 2.29 3.19 -10.22; Si -4.49 -0.70 -10.23; Mo 4.53 1.89 -10.18; Si -1.57 -1.30 11.25; Si -4.49 -3.33 -10.13; Mo 0.66 -0.01 11.63; Si 2.93 1.30 11.33; Si 0.60 2.58 11.55; Si -1.65 1.28 11.70; C -6.02 -3.88 9.54; Si 2.88 -1.36 11.55; Si 0.63 -2.66 11.69; Mo -3.85 -0.03 11.60; Mo -1.60 3.91 11.78; Mo 2.89 3.92 11.60; Si -3.84 -2.62 11.72; Si 5.19 2.61 11.67"}, "run_times": ["relaxations with the learned potential PET-MAD, which propose the guest's sites, 3 runs (81 to 144 atoms): 119 to 469 s each on 16 vCPUs (AMD EPYC).", "r²SCAN relaxation, 19 runs (81 to 145 atoms): 50 to 397 s each on 8 vCPUs (AMD EPYC, Intel Xeon).", "r²SCAN single point, with a search for lower electronic states, in the DFT code, 5 runs (81 to 82 atoms): 267 to 437 s each on 8 vCPUs (AMD EPYC).", "PBEsol stresses of the perfect crystal, for its lattice, in the DFT code (3 atoms): 20 s on 16 vCPUs (AMD EPYC).", "PBEsol single point, with a search for lower electronic states, in the DFT code, 4 runs (81 to 82 atoms): 125 to 253 s each on 8 vCPUs (AMD EPYC).", "RPBE stresses of the perfect crystal, for its lattice, in the DFT code (3 atoms): 19 s on 16 vCPUs (AMD EPYC).", "RPBE single point, with a search for lower electronic states, in the DFT code, 4 runs (81 to 82 atoms): 143 to 227 s each on 8 vCPUs (AMD EPYC).", "r²SCAN single point, with a search for lower electronic states, in the DFT code, 7 runs (144 to 145 atoms): 368 to 564 s each on 16 vCPUs (AMD EPYC).", "PBEsol single point, with a search for lower electronic states, in the DFT code, 5 runs (144 to 145 atoms): 27 to 63 s each on one H200.", "RPBE single point, with a search for lower electronic states, in the DFT code, 5 runs (144 to 145 atoms): 19 to 71 s each on one H200.", "r²SCAN relaxation, 3 runs (144 to 145 atoms): 18 to 57 s each on one H200.", "r²SCAN relaxation, 5 runs (145 atoms): 527 to 1,319 s each on 16 vCPUs (AMD EPYC).", "r²SCAN single point, with a search for lower electronic states, in the DFT code, 3 runs (144 to 145 atoms): 91 to 109 s each on one H200.", "rev-vdW-DF2 stresses of the perfect crystal, for its lattice, in the DFT code (3 atoms): 36 s on 16 vCPUs (Intel Xeon).", "rev-vdW-DF2 single point, with a search for lower electronic states, in the DFT code, 2 runs (81 to 82 atoms): 183 to 313 s each on 8 vCPUs (AMD EPYC, Intel Xeon).", "r²SCAN relaxation (433 atoms): 20 s on one H100.", "r²SCAN single point, with a search for lower electronic states, in the DFT code, 2 runs (432 to 433 atoms): 61 to 83 s each on one H100.", "PBEsol single point, with a search for lower electronic states, in the DFT code, 2 runs (432 to 433 atoms): 28 to 42 s each on one H100.", "RPBE single point, with a search for lower electronic states, in the DFT code, 2 runs (432 to 433 atoms): 34 to 42 s each on one H100.", "rev-vdW-DF2 single point, with a search for lower electronic states, in the DFT code, 2 runs (432 to 433 atoms): 29 to 45 s each on one H100."]}